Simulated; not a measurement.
{"formula": "LaFeNi3Cu", "space_group": "P-6m2", "property": "optical response and colour of a metal", "method": {"name": "r²SCAN", "program": "dft", "known_error": "In our tests on 21 metals, its reflectance near 633 nm missed the measured one by 4 percentage points in the median, but by 19 to 28 in copper, TiN and AuAl₂, and in an earlier test by 38 in VN."}, "notes": ["The spectrum is that of independent particles, without local fields or spin–orbit coupling. The free electrons' damping isn't calculated, but taken as 0.1 eV. The transitions between bands are smeared by 0.1 eV, and their lifetimes, which would smooth peaks and dips, are left out.", "A reflectance is a flat surface's at normal incidence, and the colour is that of its mirror reflection in daylight. They and ε are means over polarisations. The film is free-standing and has that mean ε, and the sunlight is AM1.5G. The sphere is far smaller than the wavelength, and a value for a range is a mean over photon energy.", "These are the figures of the magnetic order that is given, and can change much with that order. The plasma energy and colour can be far off if the moments are false. r²SCAN misplaces the f levels of La, so the transitions from or to them are unreliable.", "The lowest plasmon is taken as the first energy at which ε₁ rises through zero with an ε₂ under 2, or under 5 if that zero is sharp. The strongest peak of energy loss can lie far higher. Over 8 eV ε₁ often grazes zero, so the plasmon can be many eV wide, and another zero could have counted. Its energy hasn't been tested against measurement.", "The remaining notes are on the crystal's structure and ground state.", "r²SCAN puts the magnetic metals Cr, Fe and Co too low in energy beside many of their compounds, so one that has been made can seem unstable, most of all where that element is among its competing phases.", "r²SCAN can give a metal moments that are too large, or that the real one lacks, and can choose the wrong order."], "structure": {"cell": {"a": 5.113, "c": 3.887}, "sites": [["La", "1a", 0, 0, 0], ["Fe", "1c", "1/3", "2/3", 0], ["Ni", "3k", 0.4997, 0.5003, 0.5], ["Cu", "1e", "2/3", "1/3", 0]], "relaxed_in": "r²SCAN", "starting_structure": "a calculated one from the Materials Project"}, "values": {"unscreened_plasma_energy_of_free_electrons_eV": 4.06, "least_unscreened_plasma_energy_over_polarisations_eV": 3.39, "polarisation_of_plasmon_and_onset": "along c", "lowest_plasmon_eV": 9.23, "interband_onset_eV": null, "reflectance_percent": {"450 nm": 58, "550 nm": 60, "633 nm": 64, "650 nm": 64}, "permittivity_at_633_nm": {"ε1": -8.4, "ε2": 25}, "interband_ε2": {"0.5 eV": 43, "0.75 eV": 51, "1 eV": 42, "1.25 eV": 39, "1.5 eV": 33, "2 eV": 23, "3 eV": 13, "5 eV": 6.7}, "plasmonic_quality_−ε1/ε2_at_633_nm": 0.34, "colour_CIELAB": {"L*": 82, "a*": 3, "b*": 3, "C*": 4}, "sunlight_absorbed_by_an_opaque_piece_percent": 38, "daylight_through_a_10_nm_film_percent": 22, "width_of_hyperbolic_range_eV": 0.0, "absorption_of_a_small_sphere_in_water_um2_per_um3": {"400 to 700 nm": 15, "700 to 1350 nm": 3.9}, "mean_interband_ε2_from_800_to_2500_nm": 42}, "ground_state": {"method": "r²SCAN", "program": "dft", "energy_above_hull_meV_per_atom": 53, "magnetic_order": "ferromagnetic"}, "notes_on_the_results": {"notes": ["The free electrons' plasma energy is 4.06 eV (3.4 across c and 5.2 along c). The plasmon is given for light polarised along c, where the crystal conducts best. That polarisation's ε₁ first rises through zero at 8.10 eV, but with an ε₂ of 2.2 that is too damped to count as a plasmon. With such a loss a zero counts only if its width is under a fifth of its energy, and this one's width is 1.93 eV. The lowest zero that is sharp, or has little loss, is the plasmon at 9.23 eV.", "For light polarised along c, the ε₂ of the transitions between bands is already over 1 at 0.3 eV, the lowest energy that is looked at, so no onset is given. A clear window, in which it stays under 1 just above the plasmon, is looked for only where the plasmon lies under 5 eV.", "At 633 nm, depending on the polarisation, it reflects 61% across c and 69% along c, a contrast of 8 points.", "The absorption of a small sphere of it in water has no strong, clear peak between 0.5 and 5 eV, but rises to 80 μm² per μm³ by 5 eV. The sphere's plasmon needs ε₁ near −3.5 and a small ε₂.", "From 0.54 eV to 1.59 eV, ε₁ is negative for one polarisation and positive for another. But to count as hyperbolic it has to be larger in size than ε₂ in both, and no such range is 0.05 eV wide. Within that stretch it comes nearest at 0.92 eV, where ε is 5.9 + 44i across c and −18 + 56i along c."]}, "run_times": {"this_property": ["r²SCAN single point with independent-particle optics (6 atoms, 1,300 k-points, 113 bands, k·p interpolation between the k-points, spin-polarised): 3.4 min on 4 vCPUs (AMD EPYC)."]}}